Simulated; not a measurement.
{"formula": "MnV2O6", "space_group": "C2/m", "property": "magnetocrystalline anisotropy and orbital moments", "method": {"name": "r²SCAN with spin–orbit coupling, in the projected form, by second variation", "program": "dft", "known_error": "On insulators with first-row d³ or high-spin d⁵ ions in our tests, it missed the measured anisotropy by up to 0.35 meV per magnetic atom. On eight of those in the DFT code, second variation missed by up to 0.13 meV, which was half of that crystal's measured value, and gave the wrong sign for one with a tiny anisotropy. r²SCAN has no unique form for spins that can tilt. On 60 random magnets with small cells, in the DFT code but with older PAW data and coarser k-meshes, the spin–orbit part in its multicollinear form, which we trust less, differed from the projected form's by a median of 21%, and had the other sign for 6. In the projected form, second variation came within 10% of self-consistent runs for 56 of the 58 of those that had both."}, "notes": ["These values belong to the calculated collinear order, which may well not be the real one, and another order would have others.", "The anisotropy is for 0 K, and includes the dipolar energy.", "The remaining notes are on the crystal's structure and ground state.", "In our tests on oxides of divalent Mn or Ni, the gap in r²SCAN with a U was mostly too narrow, by up to 1.8 eV.", "r²SCAN+U can choose the wrong magnetic order, or give one to a crystal that really has none."], "caution": "Some of these results are doubtful; see the notes after them.", "values": {"anisotropy_constant_MJ_per_m3": 0.029, "anisotropy_energy_meV_per_magnetic_atom": 0.021, "easy_axis": "b", "hard_axis": "[−0.34 0 1]", "direction_is_clear_of_the_known_error": false, "spin_magnetisation_T": 0.5}, "structure": {"cell": {"a": 9.741, "b": 3.544, "c": 6.939, "beta": 101.26}, "sites": [["Mn", "2a", 0, 0, 0], ["V", "4i", 0.2417, 0, 0.6833], ["O", "4i", 0.0914, 0, 0.7549], ["O", "4i", 0.2379, 0, 0.392], ["O", "4i", 0.3721, 0, 0.8828]], "relaxed_in": "r²SCAN+U (U = 1.7 eV on Mn and 1 eV on V)", "starting_structure": "a calculated one from the Materials Project"}, "ground_state": {"method": "r²SCAN+U", "program": "dft", "energy_above_hull_meV_per_atom": 0, "magnetic_order": "ferromagnetic", "kind_of_order_is_decided_in_this_method": false}, "notes_on_the_results": {"notes": ["Spin–orbit coupling is added to the collinear state by second variation. In r²SCAN the spin moments within atomic spheres are Mn 4.03, V 0.15 μB. This calculation leaves out the U, so its moments and gap differ from the ground state's. Without spin–orbit coupling, and on a rough k-mesh, the gap is about 1.3 eV.", "The easiest direction comes out as b. Spins along [1 0 0.87] cost 0.0214 meV per magnetic atom more, and along [−0.34 0 1], the hardest, 0.0780. The barrier between the first two is K = 0.0292 MJ/m³, to within about 0.0001 from the k-points and their smearing. K is less than semilocal functionals usually miss by in an insulator, so which direction is easier isn't settled.", "In meV per magnetic atom, the energy along [1 0 0.87] less that along b is made of −0.032 from spin–orbit coupling in second variation and +0.053 from the dipolar fields between the atoms (without a sample's shape). Half the change in each element's spin–orbit energy is Mn −0.013, V −0.027, O +0.008. That splits what two elements cause together equally between them, and would add up to the first part if second order were exact.", "Orbital moments projected on orthogonalised (Löwdin) atomic orbitals are all under 0.002 μB.", "The anisotropy field 2|K|/M would be 0.148 T and the hardness 0.39, but no field, magnetic hardness or energy product is given as a value, since K's sign isn't settled.", "The dipolar part is summed over the spin density of the run without spin–orbit coupling. It leaves out each atom's field on itself, taking an atom to be all the points that lie nearest to it. With touching spheres as the atoms, it would be +0.042 meV per magnetic atom, in place of +0.053.", "In its projected form, r²SCAN sees the spin density only along the direction that is being tested, so a tilt of the spins away from that direction has no exchange field.", "The finest k-mesh has 864 points, with a smearing of 0.05 eV. The directions are compared by their free energies at that smearing. The PAW data and the cutoff, of 594 eV, are the defaults of the DFT code.", "The remaining notes are on the crystal's structure and ground state.", "The magnetic order is undecided, since the lowest states are too close to rank with confidence.", "The gap depends on the order: in r²SCAN+U and on the same k-points, another state, with opposed spins and no net moment, has a gap that is 0.11 eV wider."]}, "run_times": {"this_property": ["r²SCAN single point (9 atoms, 108 k-points, spin-polarised): 10 s on 4 vCPUs (Intel Xeon).", "NumPy and SciPy, dipolar sum over the spin density: 5 s on 4 vCPUs (Intel Xeon).", "r²SCAN single point with force-theorem magnetic anisotropy, continued from the converged state (9 atoms, 108 k-points, 864-point k-mesh for the non-self-consistent bands, spin-polarised): 92 s on 4 vCPUs (Intel Xeon).", "Together these used 7.1 vCPU-minutes."]}}